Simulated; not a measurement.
{"formula": "Tl3Mn2PaTe6", "space_group": "C2/m", "property": "magnetic ground state among collinear orders", "method": {"name": "r²SCAN+rVV10", "program": "dft", "known_error": "On insulators without a U in our tests, it told rightly whether a magnet has a net moment or is an antiferromagnet in 124 of 135, missed measured ordered moments by 0.4 μB on average, and gave an order to 9 of 22 that really have none. Its competing phases and elements may have used any of our builds. Put on one zero, their energies agreed within 0.13 meV per atom in nine of ten, but about one magnetic run in fifty ended in another state."}, "notes": ["The moments are spins alone, and a site's is that within a sphere whose radius is about 0.4 of its atom's shortest bond.", "The values with spin–orbit coupling rest on a further run, with no atom moved and the spins started along c. All the others leave it out.", "Few compounds of Pa have been made, so a missing competing phase is likelier than usual.", "Without a U, the gap in r²SCAN+rVV10 of a compound with moments on an open d shell can be several times too narrow.", "With spin–orbit coupling a gap in r²SCAN+rVV10 is usually too narrow, so it needn't be nearer the real one than the gap without."], "caution": "Some of these results are doubtful; see the notes after them.", "structure": {"cell": {"a": 7.324, "b": 12.673, "c": 8.487, "beta": 106.75}, "sites": [["Tl", "2a", 0, 0, 0], ["Tl", "4g", 0, 0.3378, 0], ["Mn", "4h", 0, 0.1677, 0.5], ["Pa", "2d", 0, 0.5, 0.5], ["Te", "4i", 0.2265, 0, 0.7039], ["Te", "8j", 0.2386, 0.3297, 0.706]], "relaxed_in": "r²SCAN+rVV10", "starting_structure": "a calculated one from the Alexandria database"}, "values": {"magnetic_order": "antiferromagnetic", "kind_of_order_is_decided_in_this_method": true, "net_moment_μB_per_formula_unit": 0.0, "site_moments_μB": {"Mn": [4.43, -4.43]}, "with_spin_orbit": {"sizes_of_spin_moments_μB": {"Mn": 4.43}}, "without_it_on_the_same_k_points": {"sizes_of_spin_moments_μB": {"Mn": 4.43}}, "list_of_orders": [{"order": "the ground state's order (spins opposed in all of the Mn–Mn pairs at 4.22 Å, all at 4.25 Å and all at 8.47 Å)", "energy_meV_per_magnetic_atom": -4.9}, {"order": "spins opposed in all of the Mn–Mn pairs at 4.22 Å, all at 4.25 Å and none at 8.47 Å", "energy_meV_per_magnetic_atom": -4.9}, {"order": "spins opposed in half of the Mn–Mn pairs at 4.22 Å, none at 4.25 Å and half at 8.47 Å", "energy_meV_per_magnetic_atom": -2.4}, {"order": "spins opposed in none of the Mn–Mn pairs at 4.22 Å, all at 4.25 Å and none at 8.47 Å", "energy_meV_per_magnetic_atom": -2.3}, {"order": "parallel spins", "energy_meV_per_magnetic_atom": 0}]}, "ground_state": {"method": "r²SCAN+rVV10", "program": "dft", "energy_above_hull_meV_per_atom": 0}, "notes_on_the_results": {"notes": ["By their coarse meshes of k-points, the list's energies can be several meV off.", "Spins are opposed in all of the Mn–Mn pairs at 4.21 Å and in all at 4.25 Å. The spins form alternating (010) layers, 2.1 to 4.3 Å apart.", "This is the lowest state found from ten collinear starts. The list's distances and energies, per Mn, are from rougher runs with fewer k-points, on the structure relaxed from parallel spins. With the two compared states relaxed and with the full k-points, this state lies 5.5 meV per Mn below parallel spins. The list leaves out further states, from −1.6 up."]}}